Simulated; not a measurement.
{"formula": "Mg5Au4Ge", "space_group": "P4/mmm", "property": "optical response and colour of a metal", "method": {"name": "r²SCAN", "program": "dft", "known_error": "In our tests on 21 metals, its reflectance near 633 nm missed the measured one by 4 percentage points in the median, but by 19 to 28 in copper, TiN and AuAl₂, and in an earlier test by 38 in VN."}, "notes": ["The spectrum is that of independent particles, without local fields or spin–orbit coupling. The free electrons' damping isn't calculated, but taken as 0.1 eV. The transitions between bands are smeared by 0.1 eV, and their lifetimes, which would smooth peaks and dips, are left out.", "A reflectance is a flat surface's at normal incidence, and the colour is that of its mirror reflection in daylight. They and ε are means over polarisations. The film is free-standing and has that mean ε, and the sunlight is AM1.5G. The sphere is far smaller than the wavelength, and a value for a range is a mean over photon energy.", "r²SCAN puts the filled d bands of Au too high, so any transitions from them begin too low, in a true metal by some tenths of an eV.", "The lowest plasmon is taken as the first energy at which ε₁ rises through zero with an ε₂ under 2, or under 5 if that zero is sharp. The strongest peak of energy loss can lie far higher. Over 8 eV ε₁ often grazes zero, so the plasmon can be many eV wide, and another zero could have counted. Its energy hasn't been tested against measurement."], "values": {"unscreened_plasma_energy_of_free_electrons_eV": 8.14, "least_unscreened_plasma_energy_over_polarisations_eV": 7.09, "polarisation_of_plasmon_and_onset": "across c", "lowest_plasmon_eV": 9.39, "interband_onset_eV": null, "reflectance_percent": {"450 nm": 83, "550 nm": 89, "633 nm": 88, "650 nm": 88}, "permittivity_at_633_nm": {"ε1": -28, "ε2": 11}, "interband_ε2": {"0.5 eV": 68, "0.75 eV": 59, "1 eV": 31, "1.25 eV": 30, "1.5 eV": 25, "2 eV": 9.7, "3 eV": 2.9, "5 eV": 3.0}, "plasmonic_quality_−ε1/ε2_at_633_nm": 2.5, "colour_CIELAB": {"L*": 95, "a*": -1, "b*": 3, "C*": 3}, "sunlight_absorbed_by_an_opaque_piece_percent": 13, "daylight_through_a_10_nm_film_percent": 27, "width_of_hyperbolic_range_eV": 0.0, "absorption_of_a_small_sphere_in_water_um2_per_um3": {"400 to 700 nm": 9.3, "700 to 1350 nm": 1.5}, "mean_interband_ε2_from_800_to_2500_nm": 40}, "structure": {"cell": {"a": 3.266, "c": 16.677}, "sites": [["Mg", "1a", 0, 0, 0], ["Mg", "2g", 0, 0, 0.1965], ["Mg", "2g", 0, 0, 0.3925], ["Au", "2h", 0.5, 0.5, 0.0981], ["Au", "2h", 0.5, 0.5, 0.2947], ["Ge", "1d", 0.5, 0.5, 0.5]], "relaxed_in": "r²SCAN", "starting_structure": "a calculated one from the Alexandria database"}, "ground_state": {"method": "r²SCAN", "program": "dft", "energy_above_hull_meV_per_atom": 46, "magnetic_order": "none"}, "notes_on_the_results": {"notes": ["The free electrons' plasma energy is 8.14 eV (8.6 across c and 7.1 along c). The plasmon is given for light polarised across c, where the crystal conducts best. With the transitions between bands, the lowest plasmon lies at 9.39 eV, where that polarisation's ε₁ rises through zero and ε₂, with the free electrons' part, is 1.8. By axis, the lowest plasmons are: none under 8 eV across c and 6.79 eV along c.", "Up to 8 eV, the mean ε₂ of the transitions between bands has a local peak of 5.6 at 3.8 eV. For light polarised across c, the ε₂ of the transitions between bands is already over 1 at 0.3 eV, the lowest energy that is looked at, so no onset is given. A clear window, in which it stays under 1 just above the plasmon, is looked for only where the plasmon lies under 5 eV.", "Between 0.5 and 5 eV, a small sphere of it in water absorbs with its most prominent peak at 4.68 eV, where its cross-section for each volume is 181 μm² per μm³ and ε is −3.5 + 2.5i for the polarisation that absorbs most. The sphere's plasmon needs ε₁ near −3.5 and a small ε₂.", "From 6.79 eV to 7.03 eV, ε₁ is negative for one polarisation and positive for another. But to count as hyperbolic it has to be larger in size than ε₂ in both, and no such range is 0.05 eV wide. Within that stretch it comes nearest at 6.92 eV, where ε is −1.0 + 2.3i across c and 0.38 + 3.1i along c."]}, "run_times": {"this_property": ["r²SCAN single point with independent-particle optics (10 atoms, 507 k-points, 126 bands, k·p interpolation between the k-points): 1.9 min on 4 vCPUs (AMD EPYC)."]}}